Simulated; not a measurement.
{"formula": "CaTaO2N", "space_group": "Pmc2_1", "property": "relaxed structure and ground state", "method": {"name": "revPBE+D3", "program": "dft", "in_general": "The crystal is relaxed with density functional theory in a plane-wave PAW code, using revPBE+D3, with spin. That is revPBE, a GGA functional, with the D3(BJ) correction for dispersion forces. DFT starts from a learned potential's guess (PET-MAD or PET-OMat) where that lies near the starting structure, and from the starting structure too where the guess goes far. A few collinear magnetic orders are tried wherever a moment survives, and the relaxation keeps the starting symmetry unless such an order lowers it. All this is at 0 K, for perfectly ordered crystals, without zero-point energy, spin–orbit coupling or a Hubbard U.", "caveats": ["The real crystal has O and N mixed. This is an ordered model of it."]}, "values": {"volume_Å3_per_atom": 12.25, "density_g_per_cm3": 7.24, "formation_energy_eV_per_atom": -2.413, "band_gap_eV": 1.69, "least_direct_gap_eV": 1.73, "magnetic_order": "none"}, "structure": {"cell": {"a": 7.792, "b": 5.551, "c": 5.662}, "sites": [["Ca", "2a", 0, 0.2355, 0], ["Ca", "2b", 0.5, 0.2592, 0.0848], ["Ta", "4c", 0.2544, 0.2641, 0.5479], ["O", "2a", 0, 0.3335, 0.5523], ["O", "2b", 0.5, 0.1492, 0.5055], ["O", "4c", 0.2013, 0.0397, 0.2386], ["N", "4c", 0.2973, 0.4631, 0.8205]], "relaxed_in": "revPBE+D3", "starting_structure": "a calculated one from the Materials Project", "before_relaxation": {"space_group": "Pmc2_1", "cell": {"a": 7.858, "b": 5.597, "c": 5.715}, "sites": [["Ca", "2a", 0, 0.2321, 0], ["Ca", "2b", 0.5, 0.2577, 0.0868], ["Ta", "4c", 0.2541, 0.2654, 0.5494], ["O", "2a", 0, 0.332, 0.5555], ["O", "2b", 0.5, 0.1533, 0.5084], ["O", "4c", 0.202, 0.0376, 0.2414], ["N", "4c", 0.296, 0.4643, 0.8212]]}}, "notes_on_the_results": {"notes": ["Relaxed CaTaO₂N: space group Pmc2_1, 20 atoms in the primitive cell, 12.25 Å³ per atom, 7.24 g/cm³", "Neighbours: Ca1 has 6 O at 2.34 to 2.64 Å and 2 N at 2.83 Å [2 more O at 3.17 Å]. Ca2 has 4 O (1 at 2.31, 1 at 2.46 and 2 at 2.77 Å) and 4 N (2 at 2.45 and 2 at 2.58 Å) [2 more O at 3.31 to 3.34 Å]. Ta has 2 N at 1.93 and 2.02 Å and 4 O at 2.02 to 2.19 Å [TaN₂O₄ octahedron, angles 85 to 96°]. O1 and O2 have 2 Ta at 2.02 to 2.03 Å (141 to 158° apart) and 2 Ca at 2.31 to 2.59 Å. O3 has 2 Ta at 2.04 and 2.19 Å and 3 Ca (1 at 2.34, 1 at 2.64 and 1 at 2.77 Å). N has 2 Ta at 1.93 and 2.02 Å (156° apart) and 3 Ca (1 at 2.45, 1 at 2.58 and 1 at 2.83 Å). The shortest Ca–Ta distance is 3.24 Å, Ta–Ta 3.83 Å and Ca–Ca 3.85 Å.", "Formation energy: −2.413 eV per atom, from fcc Ca (space group Fm-3m), bcc Ta (space group Im-3m), O₂ molecules and N₂ molecules.", "Magnetism: no moments survive from a start with parallel spins.", "Band gap (revPBE+D3): 1.69 eV, indirect, from the zone-boundary point k = (0.5, 0, 0) to Γ. The least direct gap is 1.73 eV, at Γ. Here k is in the reciprocal axes of the conventional cell."]}, "run_times": {"this_calculation": ["The learned potential PET-MAD, first guess at the structure, which DFT may not use (20 atoms): 10 s on 4 vCPUs (AMD EPYC).", "revPBE+D3 single point, 2 runs (20 atoms): 14 s (36 k-points, spin-polarised) and 19 s (150 k-points) on 4 vCPUs (AMD EPYC).", "revPBE+D3 relaxation (20 atoms, 36 k-points, 8 steps): 17 s on 4 vCPUs (AMD EPYC).", "revPBE+D3 single point with band energies, 3 runs (20 atoms, 36 k-points): from 9 s (bands at 6 k-points) to 23 s (bands at 71 k-points) on 4 vCPUs (AMD EPYC), summing to 49 s.", "s-dftd3, D3 dispersion energies at several volumes (20 atoms): 2 s on 4 vCPUs (AMD EPYC).", "Together these used 7.4 vCPU-minutes."]}}